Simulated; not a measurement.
{"formula": "CuCl", "space_group": "F-43m", "property": "relaxed structure and ground state", "method": {"name": "PBE0", "program": "dft", "in_general": "The crystal is relaxed with density functional theory in a plane-wave PAW code, using PBE0, a hybrid functional with a quarter of exact exchange, with spin. DFT starts from a learned potential's guess (PET-MAD or PET-OMat) where that lies near the starting structure, and from the starting structure too where the guess goes far. A few collinear magnetic orders are tried wherever a moment survives, and the relaxation keeps the starting symmetry unless such an order lowers it. All this is at 0 K, for perfectly ordered crystals, without zero-point energy, spin–orbit coupling, a Hubbard U or long-range dispersion forces. Here r²SCAN relaxes each crystal first and searches its magnetic orders. PBE0 then relaxes it again on a coarser k-mesh, and its energy is corrected to the usual mesh by the change that r²SCAN shows between the two. In HSE06, where we tested it, that leaves an error of about 2 meV per atom in an insulator, and up to 20 in a metal. Where both functionals give a crystal no moments and a gap of over 0.15 eV, and r²SCAN shows that the coarser mesh displaces its structure, that is corrected in the same way."}, "values": {"volume_Å3_per_atom": 20.14, "density_g_per_cm3": 4.08, "formation_energy_eV_per_atom": -0.659, "band_gap_eV": 3.07, "least_direct_gap_eV": 3.07, "magnetic_order": "none"}, "structure": {"cell": {"a": 5.441}, "sites": [["Cu", "4a", 0, 0, 0], ["Cl", "4c", 0.25, 0.25, 0.25]], "relaxed_in": "PBE0", "starting_structure": "a measured one from the Crystallography Open Database", "before_relaxation": {"space_group": "F-43m", "cell": {"a": 5.42}, "sites": [["Cu", "4a", 0, 0, 0], ["Cl", "4c", 0.25, 0.25, 0.25]]}}, "measured": ["Measured at an unlisted temperature: a = 5.420 Å (Hull and Keen, Physical Review B, 1994; COD 9013925). The relaxed volume is 1.2% larger."], "notes_on_the_results": {"notes": ["Relaxed CuCl: space group F-43m, 2 atoms in the primitive cell, 20.14 Å³ per atom, 4.08 g/cm³", "Neighbours: Cu has 4 Cl at 2.36 Å [CuCl₄ tetrahedron]. Cl has 4 Cu at 2.36 Å. The shortest Cu–Cu distance is 3.85 Å.", "Formation energy: −0.659 eV per atom, from fcc Cu (space group Fm-3m) and Cl₂ molecules.", "Magnetism: no moments. No lower state with moments came from a search in r²SCAN, or from a start with high spins in PBE0.", "r²SCAN had relaxed the crystal to 19.22 Å³ per atom.", "Band gap (PBE0): 3.07 eV, direct, at Γ. On this structure r²SCAN's gap is 0.88 eV, and direct."]}, "run_times": {"this_calculation": ["r²SCAN single point, 8 runs: from 1 s (2 atoms, 8×8×8 k-mesh, light settings) to 10 s (4 atoms, 256 k-points, spin-polarised, light settings) on 4 vCPUs, summing to 23 s.", "r²SCAN relaxation (2 atoms, 8×8×8 k-mesh, 4 steps): 6 s on 4 vCPUs (Intel Xeon).", "PBE0 single point, 5 runs (2 atoms): from 4 s (6×6×6 k-mesh) to 13 s (6×6×6 k-mesh, spin-polarised) on 16 vCPUs (Intel Xeon), summing to 44 s.", "PBEsol+U single point (2 atoms, 4×4×4 k-mesh, spin-polarised): 1 s on 4 vCPUs (Intel Xeon).", "PBE0 relaxation (2 atoms, 6×6×6 k-mesh, 5 steps): 2.5 min on 16 vCPUs (Intel Xeon).", "r²SCAN single point with band energies, 2 runs (2 atoms, 8×8×8 k-mesh): 1 s (bands at 2 k-points) and 4 s (bands at 108 k-points) on 4 vCPUs (Intel Xeon).", "Together these used 54 vCPU-minutes."]}}